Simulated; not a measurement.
{"formula": "Sr2RhRuO8", "space_group": "P1", "property": "electronic permittivity and Born charges", "method": {"name": "HSE06 perturbation theory, with the ions held, on the structure from r²SCAN, in its magnetic order", "program": "dft", "known_error": "In our tests of HSE06 on 15 magnetic insulators, beside four in which it gave no value or didn't finish, the electronic permittivity was typically 6% from the measured one, and no crystal's mean error was much over 10%, except in two compounds of Eu, whose values were 20 and 51% too high, but no tested crystal had a moment on a 4d or 5d metal."}, "notes": ["The indices and the reflectance, at normal incidence, hold well below the gap and above the vibrations, and the polarisability is by Clausius and Mossotti's relation. A single permittivity is a mean over directions, and the single index and the reflectance follow from the mean electronic permittivity. The principal indices are listed lowest first, and the birefringence is their spread.", "Tensors have x along a and y in the plane of a and b, and a Born tensor is that of the atom at its site's listed position, with a row for each direction of the field. An element's sites are numbered in the structure's order.", "The structure's stability wasn't tested in HSE06.", "The remaining notes are on the crystal's structure and ground state.", "The ground state leaves out spin–orbit coupling, which is strong on Rh and Ru, and can change or remove the moments, and with them the order and any gap.", "r²SCAN can choose the wrong magnetic order, or give one to a crystal that really has none."], "caution": "Some of these results are doubtful; see the notes after them.", "values": {"electronic_permittivity": 6.1, "refractive_index": 2.47, "principal_refractive_indices": [1.88, 2.217, 3.137], "birefringence": 1.257, "reflectance_below_the_gap": 0.179, "electronic_polarisability_Å3_per_formula_unit": 26.1, "electronic_permittivity_tensor": [[4.05, 1.48, -0.38], [1.48, 9.46, 0.21], [-0.38, 0.21, 4.78]], "born_charges_e": [{"site": "Sr1", "mean": 2.87, "tensor": [[2.9, 0.03, 0.03], [-0.19, 2.21, 0.41], [-0.36, 0.22, 3.51]]}, {"site": "Sr2", "mean": 3.01, "tensor": [[2.96, -0.27, -0.22], [-0.09, 2.53, -0.08], [-0.34, 0.37, 3.54]]}, {"site": "Rh", "mean": 4.1, "tensor": [[1.75, 1.79, -0.9], [0.08, 6.59, -0.7], [-0.59, 0.08, 3.96]]}, {"site": "Ru", "mean": 6.18, "tensor": [[4.17, 1.23, -0.56], [2.47, 10.38, 0.29], [-0.18, 0.1, 4.0]]}, {"site": "O1", "mean": -2.02, "tensor": [[-1.85, -1.13, -0.29], [-0.34, -3.6, 0.23], [-0.43, -0.16, -0.6]]}, {"site": "O2", "mean": -2.18, "tensor": [[-1.5, -0.28, 0.8], [-0.21, -1.67, -0.41], [0.67, -0.41, -3.36]]}, {"site": "O3", "mean": -2.53, "tensor": [[-1.36, -0.24, 0.02], [0.28, -5.41, 0.29], [-0.05, 0.2, -0.82]]}, {"site": "O4", "mean": -1.47, "tensor": [[-0.73, -0.04, 0.47], [-0.02, -1.02, 0.34], [0.52, 0.11, -2.67]]}, {"site": "O5", "mean": -2.07, "tensor": [[-1.21, -0.25, 0.14], [-0.13, -1.74, -0.15], [0.31, -0.51, -3.25]]}, {"site": "O6", "mean": -2.35, "tensor": [[-2.12, -0.84, -0.44], [-1.06, -4.2, 0.06], [-0.41, -0.12, -0.73]]}, {"site": "O7", "mean": -1.85, "tensor": [[-1.89, -0.14, -0.05], [-1.05, -2.73, 0.01], [-0.05, 0.15, -0.93]]}, {"site": "O8", "mean": -1.7, "tensor": [[-1.11, 0.13, 1.0], [0.26, -1.34, -0.28], [0.91, -0.04, -2.66]]}]}, "structure": {"cell": {"a": 5.275, "b": 5.995, "c": 6.172, "alpha": 76.57, "beta": 68.54, "gamma": 75.9}, "sites": [["Sr", "1a", 0, 0, 0], ["Sr", "1a", 0.2584, 0.3503, 0.3197], ["Rh", "1a", 0.6307, 0.1909, 0.656], ["Ru", "1a", 0.6192, 0.6839, 0.6522], ["O", "1a", 0.3992, 0.5248, 0.5922], ["O", "1a", 0.4082, 0.1596, 0.9731], ["O", "1a", 0.4079, 0.9822, 0.6015], ["O", "1a", 0.4633, 0.6384, 0.9607], ["O", "1a", 0.8001, 0.234, 0.3279], ["O", "1a", 0.8384, 0.8858, 0.7083], ["O", "1a", 0.8665, 0.3596, 0.7115], ["O", "1a", 0.8716, 0.6943, 0.3662]], "relaxed_in": "r²SCAN", "starting_structure": "a calculated one from the Alexandria database"}, "ground_state": {"method": "r²SCAN", "program": "dft", "energy_above_hull_meV_per_atom": 117, "magnetic_order": "antiferromagnetic"}, "notes_on_the_results": {"notes": ["Where the gap without exact exchange is narrow or closed, as it is here, HSE06's electronic permittivity can be far off.", "The remaining notes are on the crystal's structure and ground state.", "The crystal's relaxation began in space group P-1 with 12 atoms in the primitive cell, and didn't keep that symmetry.", "Against the structure on which the magnetic orders were first compared, the lowest one's relaxation strains the crystal by up to 1.7% and shifts atoms by up to 0.24 Å.", "Without a U, the gap in r²SCAN of a compound with moments on an open d shell can be several times too narrow."]}, "run_times": {"this_property": ["HSE06 single point (24 atoms, 30 k-points, spin-polarised): 1.9 min on 16 vCPUs (Intel Xeon).", "HSE06 DFPT permittivity and Born charges with their ground state (24 atoms, 30 k-points, further k-points of its own for the field's response, spin-polarised): 27 min on 32 vCPUs (Intel Xeon).", "Together these used 15 vCPU-hours."]}}